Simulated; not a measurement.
{"formula": "Mg5ZrAu6", "space_group": "Immm", "property": "Mössbauer parameters", "of": {"nucleus": "197Au"}, "method": {"name": "r²SCAN", "program": "dft", "known_error": "Those of linear gold(I) were 11 to 38% too small, and those of square-planar gold(III) up to 1.9 mm/s off, most of all where the measured one is near zero."}, "notes": ["Spin–orbit coupling is left out, which can move the gradients at and beside Au. In our tests it moved some heavy elements' by next to nothing, and Bi's in Bi₂Se₃ by over half.", "The line was fitted to shifts from −1.47 to +2.45 mm/s, so one outside that range may be further off."], "caution": "Some of these results are doubtful; see the notes after them.", "values": {"sites": {"Au1": {"isomer_shift_mm_per_s": null, "quadrupole_splitting_mm_per_s": 0.29, "Vzz_1e21_V_per_m2": 2.57, "asymmetry": 0.59, "Vzz_axis": "along c"}, "Au2": {"isomer_shift_mm_per_s": null, "quadrupole_splitting_mm_per_s": -0.43, "Vzz_1e21_V_per_m2": -4.06, "asymmetry": 0.04, "Vzz_axis": "along its bonds to Mg and Zr"}}}, "structure": {"cell": {"a": 4.676, "b": 6.61, "c": 14.038}, "sites": [["Mg", "2a", 0, 0, 0], ["Mg", "4i", 0, 0, 0.3315], ["Mg", "4j", 0.5, 0, 0.1674], ["Zr", "2d", 0.5, 0, 0.5], ["Au", "4h", 0, 0.2483, 0.5], ["Au", "8l", 0, 0.2471, 0.1653]], "relaxed_in": "r²SCAN", "starting_structure": "a calculated one from the Alexandria database"}, "ground_state": {"method": "r²SCAN", "program": "dft", "energy_above_hull_meV_per_atom": 31, "magnetic_order": "none"}, "notes_on_the_results": {"notes": ["The parameters are for atoms at rest. Velocities are for the γ ray of 77.3 keV. The splitting has the sign of eQVzz, for the ground level's tabulated quadrupole moment Q of +547 mb (Stone, IAEA, INDC(NDS)-0833, 2021). A site's number counts its element's sites in the structure's order.", "At Au1 the isomer shift comes out as +4.91 mm/s.", "At Au1, a coarser mesh of k-points changes the quadrupole splitting by 0.07 mm/s.", "At Au2 the isomer shift comes out as +4.77 mm/s.", "At Au2, a coarser mesh of k-points changes the quadrupole splitting by 0.06 mm/s.", "By Löwdin's projections in the DFT code, Au1's d orbitals hold 9.73 electrons, and dxy + dx²−y² − (dxz + dyz)/2 − dz² is −0.04, with z along the axis of Vzz; Au2's d orbitals hold 9.78 electrons, and dxy + dx²−y² − (dxz + dyz)/2 − dz² is +0.04, with z along the axis of Vzz. These counts move charge from anions to cations, so they compare only between sites with like neighbours, and to about 0.03 electron. A positive imbalance makes Vzz more positive, but uneven p orbitals, which aren't counted, often outweigh it.", "The isomer shift is against a source in Pt, from the density at the nucleus by a straight line that is fitted to the measured shifts of 12 sites. It misses those by nearly a fifth of their range, so the shift isn't given as a value.", "The remaining notes are on the crystal's structure and ground state.", "The crystal's relaxation began in space group C2/m with 12 atoms in the primitive cell, and ended within 0.03 Å of the higher symmetry of space group Immm."]}, "run_times": {"this_property": ["r²SCAN single point with electric field gradients (12 atoms, 960 k-points): 62 s on 16 vCPUs (Intel Xeon).", "r²SCAN single point with electric field gradients on a coarser k-mesh as a check (12 atoms, 432 k-points): 75 s on 4 vCPUs (Intel Xeon).", "r²SCAN single point (12 atoms, 432 k-points): 48 s on 16 vCPUs (Intel Xeon).", "Together these used 34 vCPU-minutes."]}}